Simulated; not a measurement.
{"formula": "Ti3VMn2", "space_group": "P4/mmm", "property": "orbital make-up of the electronic states", "method": {"name": "r²SCAN, with Löwdin's projections of the states", "program": "our DFT code", "known_error": "In our tests on 61 crystals, our DFT code and VASP agreed within 0.05 eV on a centre and 1 point on a share nine times in ten, but another choice of orbitals often changes a share by 10 to 60% of itself, and typically moves a centre by 0.1 eV, or by 0.3 for an early metal's d and 0.7 for a metal's p."}, "notes": ["Our DFT code projects the states on free atoms' orbitals, made orthogonal by Löwdin's method, and our own script averages over energy, so counts and shares are approximate.", "A shell's centre is the mean energy of the middle 80% of its filled states, over all its element's atoms, and its marks are the means around their 10% and 90% points. Its count includes its share of the bonds, so a formally empty shell has one too.", "Energies are from the Fermi level, and states are counted down to −12 eV, or −17 for Ti 3d and V 3d. A shell may have gaps between its marks, so its centre is a mean and needn't be a level. Weight in a distant band can pull a mark far out, and the centre too.", "Densities of states are of both spins, and are converged to about 5%, except beside narrow peaks and in dips. Those at the Fermi level are averaged over about 0.1 eV, so beside a steep edge they take in its tail.", "The rest of the states lies in shells that aren't named, such as most elements' outer s, or in no orbital, as between the atoms. Most metals' empty p shells aren't projected on, so their neighbours' counts and shares take in part of that weight.", "The remaining notes are on the crystal's structure and ground state.", "r²SCAN can give a metal moments that are too large, or that the real one lacks, and can choose the wrong order."], "caution": "The crystal's structure or ground state is in some doubt; see the notes after the results.", "structure": {"cell": {"a": 3.127, "c": 9.258}, "sites": [["Ti", "1a", 0, 0, 0], ["Ti", "2g", 0, 0, 0.3262], ["V", "1d", 0.5, 0.5, 0.5], ["Mn", "2h", 0.5, 0.5, 0.1591]], "relaxed_in": "r²SCAN", "starting_structure": "a calculated one from the Alexandria database"}, "values": {"filled_shells": {"Ti 3d": {"electrons_per_atom": 3.0, "centre_eV": -1.59, "lower_mark_eV": -3.2, "upper_mark_eV": -0.3}, "V 3d": {"electrons_per_atom": 3.9, "centre_eV": -1.51, "lower_mark_eV": -2.8, "upper_mark_eV": -0.6}, "Mn 3d": {"electrons_per_atom": 5.8, "centre_eV": -2.19, "lower_mark_eV": -3.3, "upper_mark_eV": -0.5}}, "states_at_the_fermi_level_per_eV_per_atom": 1.05, "mean_states_per_eV_per_atom_in_ranges_from_the_fermi_level": {"−1.5 to 0 eV": 1.24, "−0.3 to 0 eV": 1.03, "0 to 0.3 eV": 1.04, "0 to 1.5 eV": 0.98}, "shares_at_the_fermi_level_percent": {"Ti 3d": 41, "Mn 3d": 32, "V 3d": 11, "the rest": 17}, "states_at_the_fermi_level_per_eV_per_atom_of_its_element": {"Ti 3d": 0.85, "V 3d": 0.68, "Mn 3d": 0.99}}, "ground_state": {"method": "r²SCAN", "program": "our DFT code", "energy_above_hull_meV_per_atom": 62, "magnetic_order": "ferrimagnetic"}, "notes_on_the_results": {"notes": ["Within 1.5 eV of the Fermi level the density of states, per eV and atom and averaged over about 0.1 eV, is highest (1.45) at −1.40 eV. Within 1.5 eV of the Fermi level it is lowest (0.81) at +1.10 eV.", "The remaining notes are on the crystal's structure and ground state.", "In its magnetic order, a distortion strains the crystal by up to 1.5% and shifts atoms by up to 0.04 Å, which is averaged out in the structure that is given."]}, "run_times": {"this_property": ["Our DFT code, r²SCAN single point with density of states (12 atoms, 396 k-points, 2,541-point k-mesh for the density of states, spin-polarised): 13 min on 4 vCPUs (Intel Xeon)."]}}